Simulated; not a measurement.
{"formula": "CuRu3O12", "space_group": "R3c", "property": "dielectric response", "method": {"name": "PBEsol+U (U = 7 eV on Cu and 3.5 eV on Ru) perturbation theory, at 0 K, in its magnetic order", "program": "dft", "known_error": "In our tests of PBEsol on magnetic insulators, nearly all with a U, the electronic permittivity was typically 17% above the measured one (17 crystals, whose mean errors ran from 5 to 40%), and the static one typically 15% off, mostly too high, and at worst by about 43% (19, many measured at room temperature), but no tested crystal had a moment on a 4d or 5d metal."}, "notes": ["The remaining notes are on the crystal's structure and ground state.", "r²SCAN binds monovalent Cu in oxides too weakly against divalent Cu and the metal, by about 0.1 eV for each Cu atom in our test against measurement. So it makes Cu₂O unstable against CuO and Cu, though the real one is stable.", "r²SCAN can choose the wrong magnetic order, or give one to a crystal that really has none."], "caution": "Some of these results are doubtful; see the notes after them.", "values": {"static_permittivity": null, "electronic_permittivity": null, "ionic_permittivity": null, "refractive_index": null, "principal_refractive_indices": null, "birefringence": null, "reflectance_below_the_gap": null, "electronic_polarisability_Å3_per_formula_unit": null, "static_permittivity_tensor": null, "electronic_permittivity_tensor": null, "born_charges_e": null, "infrared_active_frequencies_cm-1": null, "permittivity_that_each_adds": null, "other_optical_frequencies_cm-1": null, "highest_polar_longitudinal_frequency_cm-1": null}, "structure": {"cell": {"a": 8.558, "c": 27.471}, "sites": [["Cu", "6a", 0, 0, 0], ["Ru", "18b", 0.0222, 0.4043, 0.254], ["O", "18b", 0.1158, 0.2298, 0.5386], ["O", "18b", 0.1399, 0.3739, 0.8983], ["O", "18b", 0.1954, 0.4246, 0.2883], ["O", "18b", 0.235, 0.4459, 0.6226]], "relaxed_in": "r²SCAN", "starting_structure": "a calculated one from the Alexandria database"}, "ground_state": {"method": "r²SCAN", "program": "dft", "energy_above_hull_meV_per_atom": 103, "magnetic_order": "ferrimagnetic", "kind_of_order_is_decided_in_this_method": false}, "notes_on_the_results": {"notes": ["In r²SCAN the gap is under 0.3 eV, so the crystal was relaxed again in PBEsol+U, with a U of 7 eV on Cu and 3.5 eV on Ru. These results are for that crystal, and the structure that is given is the one from which it began. The new cell is 9.4% larger, and its gap on the k-mesh is 0.10 eV.", "The numbers that follow are only as calculated, and are too unsure to count as results. In PBEsol+U the least direct gap is only 0.10 eV, under our limit of 0.3 eV, below which the response to a field may not be converged.", "The k-mesh may be coarse for the vibrations. It wasn't refined further, since a small error in their forces would change the static permittivity by under 4%.", "Electronic permittivity ε∞, with the ions held: 14.82 in the plane of a and b and 10.83 along c, with a mean of 13.49. Well below the gap and above the vibrations, the mean gives a refractive index of 3.673, and the birefringence is 0.559, with the lower index for a field along c. The least direct gap is only 0.10 eV in PBEsol+U, whose gaps are usually too narrow, so the electronic permittivity and the figures that grow with it may be too large. In our tests r²SCAN's ε∞ was 7% above measurement in GaAs, but 29% in Cu₂O, whose band edge has d states.", "Born charges in e, as means over directions: Cu +1.05, Ru +2.20 (principal values +0.94, +2.08 and +3.58), O1 +0.05 (principal values −1.79, −0.20 and +2.16), O2 −1.17 (principal values −3.54, −0.31 and +0.35), O3 +0.21 (principal values −0.98, −0.10 and +1.71), O4 −1.64 (principal values −5.37, −0.28 and +0.72). For a shift and a field along c they are +1.19, +2.32, −0.79, −0.31, −0.51 and −1.11.", "Static permittivity, with the ions free and the cell held: 17.3 in the plane of a and b and 11.6 along c, with a mean of 15.4. Of the 1.94 that the ions add to the mean permittivity, 0.93 comes from the vibration at 773 cm⁻¹ (kinetic energy 96% O). The lowest vibration that adds 0.1 or more is at 85 cm⁻¹ (70% O, 18% Ru and 12% Cu), and adds 0.12. The polar vibrations' mean frequency, weighted by what each adds and taken over inverse squares, is 147 cm⁻¹. That leaves out those under 57 cm⁻¹, which together add only 0.06.", "Optical vibrations at Γ, without the longitudinal shift, run from 15 to 961 cm⁻¹, and number 93. The lowest optical vibration's kinetic energy is 55% Ru and 45% O, and the highest one's 81% O and 19% Ru. With the field that a long polar wave brings, the polar vibrations reach 953 cm⁻¹ at most, so the highest frequency is still the 961 of one that isn't polar.", "The lowest frequency is too near zero to tell whether the crystal would distort, since for such a vibration a real one under 20 cm⁻¹ can't be told from an imaginary one.", "The remaining notes are on the crystal's structure and ground state.", "The magnetic order is undecided, since the lowest states are too close to rank with confidence.", "In r²SCAN, a gap as narrow as this crystal's is often half the real one, or less."]}, "run_times": {"this_property": ["PBEsol+U single point (32 atoms, 25 k-points, spin-polarised): 16 s on 4 vCPUs (AMD EPYC).", "PBEsol+U single point, 2 runs (32 atoms, spin-polarised): 28 s (108 k-points) and 30 s (128 k-points) on 16 vCPUs (AMD EPYC).", "PBEsol+U relaxation (32 atoms, 108 k-points, spin-polarised, 10 steps): 1.8 min on 16 vCPUs (AMD EPYC).", "PBEsol+U single point with band energies, 2 runs (32 atoms, 108 k-points, spin-polarised): 41 s (bands at 11 k-points) and 52 s (bands at 28 k-points) on 16 vCPUs (AMD EPYC).", "PBEsol+U DFPT Γ-point phonons, permittivity and Born charges with their ground state (32 atoms, 108 k-points, further k-points of its own for the field's response, spin-polarised): 13 min on 32 vCPUs (AMD EPYC).", "Together these used 7.9 vCPU-hours."]}}